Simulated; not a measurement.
{"formula": "RuP2", "space_group": "Pnnm", "property": "elastic stiffness", "method": {"name": "r²SCAN, from the stresses under strains of about 1% with the atoms relaxed, at 0 K", "program": "dft", "known_error": "In our tests of r²SCAN on semiconductors and insulators without moments, the bulk modulus was typically 6% from the measured one (167 crystals), and the shear modulus 4%, mostly too high (57)."}, "notes": ["The constants are the independent ones, in Voigt's notation, with x along a and y in the plane of a and b.", "The first three moduli are a polycrystal's, as Hill's means of Reuss's and Voigt's bounds, and they give the sound speeds and the Debye temperature. The hydrostatic bulk modulus is a single crystal's, in the limit of zero pressure. The minimum conductivity is Cahill's estimate of what vibrations alone would carry in the same solid fully disordered, at high temperature, and isn't the crystal's.", "An elastically stable crystal can still have unstable vibrations."], "values": {"bulk_modulus_GPa": 200, "shear_modulus_GPa": 153, "young_modulus_GPa": 365, "poisson_ratio": 0.2, "elastically_stable": true, "elastic_constants_GPa": {"C11": 416, "C12": 119, "C13": 131, "C22": 504, "C23": 44.6, "C33": 327, "C44": 103, "C55": 197, "C66": 177}, "density_g_per_cm3": 6.19, "hydrostatic_bulk_modulus_GPa": 197, "bulk_modulus_bounds_GPa": [197, 204], "shear_modulus_bounds_GPa": [146, 159], "universal_anisotropy_index": 0.46, "bulk_over_shear_modulus": 1.31, "young_moduli_along_x_y_z_GPa": [343, 470, 286], "linear_compressibilities_along_x_y_z_per_TPa": [1.24, 1.48, 2.36], "longitudinal_sound_speed_km_per_s": 8.08, "transverse_sound_speed_km_per_s": 4.96, "mean_sound_speed_km_per_s": 5.48, "debye_temperature_K": 668, "minimum_lattice_thermal_conductivity_W_per_m_K": 1.7}, "measured": ["Measured: density 6.256 g/cm³ (loellingite, 298 K)."], "structure": {"cell": {"a": 5.116, "b": 5.902, "c": 2.896}, "sites": [["Ru", "2a", 0, 0, 0], ["P", "4g", 0.1628, 0.3736, 0]], "relaxed_in": "r²SCAN", "starting_structure": "a measured one from the Crystallography Open Database"}, "ground_state": {"method": "r²SCAN", "program": "dft", "energy_above_hull_meV_per_atom": 0, "magnetic_order": "none"}, "notes_on_the_results": {"notes": ["The remaining notes are on the crystal's structure and ground state.", "At its size, the gap in r²SCAN is typically 20 to 40% too narrow, by our tests, and can be under half the real one."]}, "run_times": {"this_property": ["r²SCAN relaxation in a fixed cell for the elastic constants, 6 runs (6 atoms, 588 k-points): from 8 s (3 steps) to 26 s (5 steps) on 16 vCPUs (AMD EPYC), summing to 82 s."]}}